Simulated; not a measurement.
{"formula": "Ag2Au2Ga3", "space_group": "C2/m", "property": "Bader charges", "method": {"name": "r²SCAN, with Bader's analysis of the density", "program": "our DFT code", "known_error": "In our tests on over 100 crystals, our DFT code's and VASP's mean charges of an element differed by 0.01 e in the median, and by about 0.3 e at most, in perchlorates, where our DFT code's match a calculation with all the electrons."}, "notes": ["Sites are numbered by element in the order of the structure's list, and are given only where an element's atoms differ by 0.05 e or more.", "A Bader charge is not an oxidation state: in a salt it's usually smaller, and in an alloy it also counts how the atoms share the space.", "Our own script averages the atoms' charges, and gives any maximum of the density on a bond between two like atoms of a non-metal or metalloid to those atoms.", "Electrons between the atoms, as in an electride, count as an atom's unless the density has a maximum there.", "The values leave out spin–orbit coupling."], "structure": {"cell": {"a": 9.536, "b": 4.169, "c": 6.907, "beta": 111.23}, "sites": [["Ag", "4i", 0.3129, 0, 0.1596], ["Au", "4i", 0.3775, 0, 0.7708], ["Ga", "2a", 0, 0, 0], ["Ga", "4i", 0.1227, 0, 0.4665]], "relaxed_in": "r²SCAN", "starting_structure": "a calculated one from the Alexandria database"}, "values": {"mean_charges_e": {"Ag": 0.11, "Au": -0.83, "Ga": 0.48}, "charges_of_unlike_sites_e": {"Ga1": 0.52, "Ga2": 0.46}, "mean_basin_volumes_Å3": {"Ag": 18.7, "Au": 21.9, "Ga": 15.6}}, "ground_state": {"method": "r²SCAN", "program": "our DFT code", "energy_above_hull_meV_per_atom": 83, "magnetic_order": "none"}, "run_times": {"this_property": ["Our DFT code, r²SCAN single point with Bader charges (7 atoms, 720 k-points): 13 s on 16 vCPUs (AMD EPYC)."]}}